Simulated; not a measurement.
{"formula": "SrCa3Pb2Te6", "space_group": "C2/m", "property": "Bader charges", "method": {"name": "r²SCAN+rVV10, with Bader's analysis of the density", "program": "our DFT code", "known_error": "In our tests on over 100 crystals, our DFT code's and VASP's mean charges of an element differed by 0.01 e in the median, and by about 0.3 e at most, in perchlorates, where our DFT code's match a calculation with all the electrons."}, "notes": ["A Bader charge is not an oxidation state: in a salt it's usually smaller, and in an alloy it also counts how the atoms share the space.", "Our own script averages the atoms' charges, and gives any maximum of the density on a bond between two like atoms of a non-metal or metalloid to those atoms.", "The values leave out spin–orbit coupling.", "The remaining notes are on the crystal's structure and ground state.", "The gap in r²SCAN+rVV10 is typically 20 to 30% too narrow, by our tests.", "With spin–orbit coupling a gap in r²SCAN+rVV10 is usually too narrow, so it needn't be nearer the real one than the gap without."], "structure": {"cell": {"a": 7.898, "b": 13.683, "c": 7.94, "beta": 109.36}, "sites": [["Sr", "2a", 0, 0, 0], ["Ca", "2d", 0, 0.5, 0.5], ["Ca", "4h", 0, 0.1671, 0.5], ["Pb", "4g", 0, 0.3334, 0], ["Te", "4i", 0.25, 0, 0.7396], ["Te", "8j", 0.2453, 0.3316, 0.7405]], "relaxed_in": "r²SCAN+rVV10", "starting_structure": "a calculated one from the Alexandria database"}, "values": {"mean_charges_e": {"Sr": 1.47, "Ca": 1.47, "Pb": 0.83, "Te": -1.26}, "mean_basin_volumes_Å3": {"Sr": 20.3, "Ca": 15.0, "Pb": 27.3, "Te": 47.5}}, "ground_state": {"method": "r²SCAN+rVV10", "program": "our DFT code", "energy_above_hull_meV_per_atom": 20, "magnetic_order": "none"}, "run_times": {"this_property": ["Our DFT code, r²SCAN+rVV10 single point with Bader charges (12 atoms, 96 k-points): 16 s on 16 vCPUs (Intel Xeon)."]}}